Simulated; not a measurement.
{"formula": "MgRhGa4", "space_group": "Pmma", "property": "optical response and colour of a metal", "method": {"name": "r²SCAN", "program": "dft", "known_error": "In our tests on 21 metals, its reflectance near 633 nm missed the measured one by 4 percentage points in the median, but by 19 to 28 in copper, TiN and AuAl₂, and in an earlier test by 38 in VN."}, "notes": ["The spectrum is that of independent particles, without local fields or spin–orbit coupling. The free electrons' damping isn't calculated, but taken as 0.1 eV. The transitions between bands are smeared by 0.1 eV, and their lifetimes, which would smooth peaks and dips, are left out.", "A reflectance is a flat surface's at normal incidence, and the colour is that of its mirror reflection in daylight. They and ε are means over polarisations. The film is free-standing and has that mean ε, and the sunlight is AM1.5G. The sphere is far smaller than the wavelength, and a value for a range is a mean over photon energy.", "The lowest plasmon is taken as the first energy at which ε₁ rises through zero with an ε₂ under 2, or under 5 if that zero is sharp. The strongest peak of energy loss can lie far higher. Over 8 eV ε₁ often grazes zero, so the plasmon can be many eV wide, and another zero could have counted. Its energy hasn't been tested against measurement."], "values": {"unscreened_plasma_energy_of_free_electrons_eV": 4.41, "least_unscreened_plasma_energy_over_polarisations_eV": 3.74, "polarisation_of_plasmon_and_onset": "along b", "lowest_plasmon_eV": 14.84, "interband_onset_eV": null, "reflectance_percent": {"450 nm": 63, "550 nm": 63, "633 nm": 61, "650 nm": 61}, "permittivity_at_633_nm": {"ε1": 4.4, "ε2": 37}, "interband_ε2": {"0.5 eV": 33, "0.75 eV": 32, "1 eV": 21, "1.25 eV": 31, "1.5 eV": 35, "2 eV": 36, "3 eV": 20, "5 eV": 7.4}, "colour_CIELAB": {"L*": 83, "a*": -1, "b*": -1, "C*": 1}, "sunlight_absorbed_by_an_opaque_piece_percent": 39, "daylight_through_a_10_nm_film_percent": 12, "width_of_hyperbolic_range_eV": 0.0, "absorption_of_a_small_sphere_in_water_um2_per_um3": {"400 to 700 nm": 9.4, "700 to 1350 nm": 3.6}, "mean_interband_ε2_from_800_to_2500_nm": 30}, "structure": {"cell": {"a": 8.029, "b": 3.818, "c": 6.61}, "sites": [["Mg", "2e", 0.25, 0, 0.4052], ["Rh", "2e", 0.25, 0, 0.8026], ["Ga", "2a", 0, 0, 0], ["Ga", "2f", 0.25, 0.5, 0.0783], ["Ga", "4j", 0.0559, 0.5, 0.6827]], "relaxed_in": "r²SCAN", "starting_structure": "a guess, made by putting other elements into a known structure and scaling its cell"}, "ground_state": {"method": "r²SCAN", "program": "dft", "energy_above_hull_meV_per_atom": 31, "magnetic_order": "none"}, "notes_on_the_results": {"notes": ["The free electrons' plasma energy is 4.41 eV (4.2 along a, 5.2 along b and 3.7 along c). The plasmon is given for light polarised along b, where the crystal conducts best. That polarisation's ε₁ first rises through zero at 1.00 eV, but with an ε₂ of 17 that is too damped to count as a plasmon. The lowest zero that is sharp, or has little loss, is the plasmon at 14.84 eV.", "Up to 8 eV, the mean ε₂ of the transitions between bands has a local peak of 37 at 1.9 eV. For light polarised along b, the ε₂ of the transitions between bands is already over 1 at 0.3 eV, the lowest energy that is looked at, so no onset is given. A clear window, in which it stays under 1 just above the plasmon, is looked for only where the plasmon lies under 5 eV.", "At 633 nm, depending on the polarisation, it reflects 62% along a, 59% along b and 63% along c, a contrast of 4 points.", "The absorption of a small sphere of it in water has no strong, clear peak between 0.5 and 5 eV, but rises to 66 μm² per μm³ by 5 eV. The sphere's plasmon needs ε₁ near −3.5 and a small ε₂.", "From 0.60 eV to 1.00 eV, ε₁ is negative for one polarisation and positive for another, and that is the widest of several such stretches. But to count as hyperbolic it has to be larger in size than ε₂ in both, and no such range is 0.05 eV wide. Within that stretch it comes nearest at 0.82 eV, where ε is −13 + 41i along a, −18 + 27i along b and 16 + 23i along c."]}, "run_times": {"this_property": ["r²SCAN single point with independent-particle optics (12 atoms, 320 k-points, 160-point k-mesh for the optics, 153 bands, k·p interpolation between the k-points): 2.6 min on 4 vCPUs (Intel Xeon)."]}}